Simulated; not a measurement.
{"property": "XPS core-level shifts at a defect", "host": "silicon", "formula": "Si", "space_group": "Fd-3m", "defect": "an interstitial Li", "symbol": "Li_i(+1)", "charge": 1, "series": ["Core-level shifts of the host's atoms around an interstitial guest in silicon"], "method": "Every value is calculated by DFT, and not measured, in the plane-wave PAW program VASP 6.6.1. The cell has 216 sites, on a lattice from r²SCAN in our DFT code, with one mean-value k-point, a cutoff of 320 eV and the PAW files Li_GW and Si_GW. The start is the lowest state of this charge in an earlier search of many sites, shapes and spins, in r²SCAN and HSE06. Its relaxation is in the meta-GGA r²SCAN, as a closed shell. That state's bonds, charges and core levels are used to choose at most three atoms, within 5.5 Å of the defect. On that structure, r²SCAN, the screened hybrid HSE06 and the GGA PBEsol give each one's binding energy as the difference of two total energies (ΔSCF), without and with a whole core hole. Its electron leaves the cell, the valence electrons relax, and the atoms and the other core electrons are held. The hole has no spin, and there is no spin–orbit coupling. Such an energy holds a constant of the PAW file, so only its shift is given, from a reference in the same supercell. Our own code aligns each cell with the perfect one by its far atoms' core levels, and takes out the potential of a charged defect's images, as Kumagai and Oba's point charges (Phys. Rev. B 89, 195205) in the crystal's calculated static permittivity. The warm-ups start from neutral atoms' density, which in a charged cell draws a harmless warning from VASP's mixer (BRMIX).", "definitions": "A positive shift is to a higher binding energy. It's that between two peaks of one sample, with one Fermi level, in the limit of few defects. A defect that moves the Fermi level also moves all the peaks together, which isn't counted. A charged defect's own potential is counted, with no screening by free carriers or by a nearby defect of the other sign. The initial-state part is from the Kohn–Sham core level in the ground state, and the screening part is the rest, which is negative where the electrons screen the hole better than at the reference. The final state is the one that an SCF with a closed shell reached, and there are no satellites, widths or intensities. Few atoms lie beside a dilute defect, so a shift doesn't show that its peak could be seen. A small v is a vacancy.", "lab_check": "This method missed its lab check, whose mark was a mean miss of 25%. On 36 shifts of a host's atom with one or two known bonds changed, r²SCAN's mean miss was 0.63 eV, or 56% of the measured shifts' mean size (59% in HSE06 and 52% in PBEsol). Of the 34 that were measured at 0.3 eV or more, it gave 33 the right sign and 1 almost no shift, but it gave the smaller shift of Si–H in silicon the wrong sign. All are lines of O, C, Si, Ge or As, so no metal's line was checked, and none was measured at a lone defect in a bulk crystal. They are of the same bond at a surface, at an interface or in a film, where its strain, screening and charge differ. Our shift was too large in 13 of the 14 where our defect was charged (mostly O–H), and too small in 15 of the 22 where it was neutral. On 6 shifts between two forms of a guest, mostly in heavily doped or implanted samples, r²SCAN's mean miss was 2.55 eV (89%), with every sign right. Most of that miss is from two shifts in SiO₂ between forms of opposite charge, which it made about 2.5 times too large.", "known_error": "In our tests in r²SCAN, a cell about twice as large moved 35 shifts at 16 charged defects by a mean 0.02 eV (1.5% of their mean size) and at most 0.08, and 12 shifts at 6 neutral ones by a mean 0.04 eV (6%) and at most 0.15, at a deep defect in silicon. A cutoff of 600 eV with harder PAW files for the light elements moved 20 shifts by a mean 0.01 eV (0.7%). Like atoms' core levels in the perfect cells differ by up to 0.04 eV, and mostly by under 0.01, so a shift of under 0.1 eV means little. Searching 61 defects again, with three times the random moves, found a lower state at 7 of their 183 stable charges (4%).", "notes": ["Li's own line isn't given, as this defect is the reference for Li's other forms in this crystal.", "With one k-point, atoms that should be alike beside a deep defect in silicon can differ in their places and shifts, and the most shifted of them is the one given. ", "In our tests on a few gas molecules, the frozen core of this PAW file for Si made Si 2p shifts about 10% larger than all-electron ΔSCF's in PySCF with bonds to F or Cl, and about 20% with bonds to O."], "lines": [{"line": "Si 2p", "atom": "Si2", "which": "the Si whose bonds the defect changes most, or one of several such, which is on or near a site of its own, 2.4 Å from the nearest part of the defect", "neighbours_in_r²SCAN": "4 Si at 2.34 to 2.40 Å and 1 Li at 2.44 Å", "against": "the line of Si in the perfect crystal", "shift_eV": {"r²SCAN": 0.5, "HSE06": 0.51, "PBEsol": 0.46}, "agreement_between_methods": "The three methods agree on the sign. They span 0.05 eV, or 10% of their mean size.", "parts_in_r²SCAN_eV": {"initial_state": 0.53, "screening": -0.03}, "alignment_and_images_included_in_r²SCAN_eV": 0.22, "reference_sites_in_r²SCAN": [{"neighbours": "4 Si at 2.36 Å"}]}], "structure_in_r²SCAN": {"shape": "One Li lies between the sites, with 10 Si at 2.44 to 2.75 Å.", "largest_force_eV_per_Å": 0.01, "triplet_above_the_closed_shell_at_this_structure_and_k_point_eV": 1.09, "nearest_and_most_shifted_atoms": {"columns": "atom, x, y and z (Å from the defect's middle), and initial-state shift (eV; Si 2p) from its own site in the perfect crystal, or for one of the defect's own atoms from its reference", "rows": ["Li1 0.000 0.000 0.000 –", "Si2 1.411 -1.403 -1.409 +0.53", "Si3 1.407 1.410 1.408 +0.52", "Si4 -1.411 -1.407 1.411 +0.52", "Si5 -1.407 1.413 -1.408 +0.52", "Si6 0.002 -2.738 0.002 +0.46", "Si7 -2.742 0.003 0.001 +0.46", "Si8 0.002 0.006 -2.742 +0.46", "Si9 0.000 -0.001 2.743 +0.45", "Si10 2.744 0.002 0.002 +0.45", "Si11 0.001 2.746 -0.001 +0.45", "Si12 -1.365 -4.084 -1.367 +0.27", "Si13 -1.366 -1.364 -4.088 +0.26", "Si14 -4.087 -1.365 -1.368 +0.26", "Si15 -1.366 1.370 4.088 +0.26", "Si16 1.370 -4.087 1.369 +0.27"]}, "primitive_cell_Å": ["0.0000 2.7221 -2.7221", "-2.7221 -2.7221 0.0000", "0.0000 2.7221 2.7221"], "supercell_matrix": [[-3, -6, -3], [-3, 0, 3], [-3, 0, -3]], "nearest_image_Å": 16.3}, "run_times": ["r²SCAN relaxation in VASP, with core levels and a triplet's single point (217 atoms): 819 s on 16 vCPUs (AMD EPYC).", "r²SCAN relaxation of the perfect cell in VASP, with core levels and Bader charges (216 atoms): 466 s on 16 vCPUs (AMD EPYC).", "r²SCAN single point in VASP, and its Bader charges in critic2 (216 atoms): 447 s on 16 vCPUs (Intel Xeon).", "r²SCAN single points without a core hole and with each, in VASP, from a semilocal warm-up, 2 runs (216 to 217 atoms): 424 to 488 s each on 16 vCPUs (AMD EPYC, Intel Xeon).", "HSE06 single point without a core hole, in VASP, from a semilocal warm-up, 2 runs (216 to 217 atoms): 1,251 to 1,328 s each on 16 vCPUs (AMD EPYC).", "HSE06 single point with a core hole, in VASP, from a semilocal warm-up, 2 runs (216 to 217 atoms): 870 to 1,166 s each on 16 vCPUs (AMD EPYC).", "PBEsol single points without a core hole and with each, in VASP, from a semilocal warm-up, 2 runs (216 to 217 atoms): 297 to 381 s each on 16 vCPUs (AMD EPYC).", "PBEsol single point without a core hole, in VASP, from a semilocal warm-up (216 atoms): 156 s on 16 vCPUs (AMD EPYC)."]}